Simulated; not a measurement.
{"formula": "Li6MgBr8", "space_group": "Fm-3m", "property": "orbital make-up of the electronic states", "method": {"name": "r²SCAN, with Löwdin's projections of the states", "program": "our DFT code", "known_error": "In our tests on 61 crystals, our DFT code and VASP agreed within 0.05 eV on a centre and 1 point on a share nine times in ten, but another choice of orbitals often changes a share by 10 to 60% of itself, and typically moves a centre by 0.1 eV, or by 0.3 for an early metal's d and 0.7 for a metal's p."}, "notes": ["Our DFT code projects the states on free atoms' orbitals, made orthogonal by Löwdin's method, and our own script averages over energy, so counts and shares are approximate.", "A shell's centre is the mean energy of the middle 80% of its filled states, over all its element's atoms, and its marks are the means around their 10% and 90% points. Its count includes its share of the bonds, so a formally empty shell has one too.", "Energies are from the valence-band top, and states are counted down to −17 eV. A shell may have gaps between its marks, so its centre is a mean and needn't be a level. Weight in a distant band can pull a mark far out, and the centre too.", "The shares of the highest filled and the lowest empty state are means over any states that are degenerate with them. Those within 0.3 eV can differ, since a flatter band nearby can outweigh that state.", "These states are calculated without spin–orbit coupling, which would split Br 4p.", "The remaining notes are on the crystal's structure and ground state.", "The gap of a halide in r²SCAN is typically 25 to 35% too narrow, by our tests."], "caution": "Some of these results are doubtful; see the notes after them.", "structure": {"cell": {"a": 10.98}, "sites": [["Li", "24d", 0, 0.25, 0.25], ["Mg", "4a", 0, 0, 0], ["Br", "8c", 0.25, 0.25, 0.25], ["Br", "24e", 0.2433, 0, 0]], "relaxed_in": "r²SCAN", "starting_structure": "a calculated one from the Materials Project"}, "values": {"filled_shells": {"Br 4p": {"electrons_per_atom": 5.7, "centre_eV": -1.29, "lower_mark_eV": -2.6, "upper_mark_eV": -0.3}}, "shares_within_0.3_eV_of_the_valence_band_top_percent": {"Br 4p": 99, "the rest": 1}, "shares_within_0.3_eV_of_the_conduction_band_bottom_percent": {"Br 4p": 10, "the rest": 90}, "shares_of_the_highest_filled_state_percent": {"Br 4p": 99, "the rest": 1}, "shares_of_the_lowest_empty_state_percent": {"Br 4p": 7, "the rest": 93}}, "ground_state": {"method": "r²SCAN", "program": "our DFT code", "energy_above_hull_meV_per_atom": 4, "magnetic_order": "none"}, "notes_on_the_results": {"notes": ["The rest of the states lies in shells that aren't named, such as most elements' outer s, or in no orbital, as between the atoms. At the conduction-band bottom it is so large that the named shells are a poor description. Most metals' empty p shells aren't projected on, so their neighbours' counts and shares take in part of that weight."]}, "run_times": {"this_property": ["Our DFT code, r²SCAN single point with density of states (15 atoms, 4×4×4 k-mesh, 9×9×9 k-mesh for the density of states): 7 s on 16 vCPUs (AMD EPYC)."]}}